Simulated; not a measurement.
{"material": "ZrO2 with Sc on 3.12% of the cation sites and Cl on 1.56% of the anion sites, stress-free", "series": ["ZrO2 with 1 Sc on cation sites and 1 X on anion sites, in a cell of 32 formula units, stress-free: the element X changes", "Fluorite oxides with 1 Sc on cation sites and 1 Cl on anion sites, in a cell of 32 formula units, stress-free: the host changes", "ZrO2 with 1 X on cation sites and 1 Cl on anion sites, in a cell of 32 formula units, stress-free: the element X changes", "ZrO2 with n Sc on cation sites and n Cl on anion sites, in a cell of 32 formula units, stress-free: the number n changes"], "method": "Plane-wave PAW DFT in our DFT code, with static nuclei, in a neutral periodic cell of 32 formula units, Zr31ScO63Cl. Structures were searched with the learned potential PET-MAD, which also proposed the steps, and relaxed on r²SCAN+rVV10's forces at the k-point (¼, ¼, ¼). Values in r²SCAN, PBEsol and LDA are each relaxed again in that functional, on its own lattice, and HSE06's are single points on the r²SCAN+rVV10 structures. Energies, gaps and charges are taken on four k-points that include Γ, after a search for lower electronic states, which also tries spin in the main method, and in the others if the gap is narrow. A gap is between the last filled and the first empty level there, a defect's included. The smooth cutoff is centred at 570 eV, or 510 eV in HSE06. The cell's edges are free and its angles held. The polar phase's long axis is a, its polar and spacer layers alternate along b, and its polar axis is c. Space groups are those of the pure oxides. The starting state was tested for a plateau by relaxing its atoms further, towards 0.001 eV/Å, and then its cell if they moved, and any fall of over 0.5 meV per formula unit was kept. The reversed states and any minimum on a route weren't tested so. The cations are in one fixed quasi-random arrangement. Coordinations are Hoppe's effective ones, with their weighted bond lengths. The dopants' and vacancies' sites aren't searched again in the reversed state, so it can differ in energy. Uniform reversal is a climbing elastic band on which the rows of anions along c are held in step, as is the ions' net shift along a and b. The atoms are otherwise free. A barrier is its top over the starting state. That top wasn't tested for a second unstable direction, so a lower way may lie beside it. The polarisation is half the charge that a reversal moves along c, by Berry phases. Those phases, and the images' and the reversed state's energies, are at (¼, ¼, ¼). The steepest slope is the field along c at which the band's own path would run downhill throughout. Nothing is relaxed in a field, so it only estimates the intrinsic coercive field. Real films switch by nuclei and moving walls, at lower fields. The free path holds no atoms, and its barrier depends on the cell's size. It was searched with PET-MAD, on which its way between the saddles rests. The other methods have only the saddle that is highest in the main one.", "known_errors": ["The checks against measurements give mean differences, for r²SCAN+rVV10 unless another method is named. Our marks were set beforehand. A value's is in brackets, and changes between compositions or stresses have to be within 50% of their size, with 80% going the right way.", "The polarisation by the tetragonal route, against spontaneous ones inferred from Y-doped HfO2 films: 12% off on 3 values (mark 20%). This met our marks.", "That polarisation, against √3 times the remanent one of (111) HfO2 films with Ce, Y or Zr: 2.1 times as large on 5 values (mark 20%); the changes are 46% off; 2 of 2 go the right way. This missed our marks. A remanent value counts only the part of a film that is polar and switches.", "The steepest slope of a uniform reversal's energy against its polarisation, on the route where it's least, against the coercive fields along c of (111) HfO2 films with Ce, Y or Zr: 7.7 times as large on 5 values (mark 50%). This missed our marks. Films switch by nuclei and moving walls.", "Barriers have no measured values. Other dopants weren't checked, nor the effects of vacancies or strain.", "VASP's r²SCAN+rVV10 differs by 4% on 22 barriers (of 74 meV per formula unit on average).", "In undoped crystals, on 24 barriers (of 106 meV per formula unit on average), the differences from the RPA are 5% for r²SCAN+rVV10, 7% for r²SCAN, 5% for PBEsol, 9% for LDA and 12% for HSE06.", "The free path is searched twice, the second time harder, and the lower sound one is kept. ", "Our DFT code warns that the Berry phases' mesh is coarse, but 2×2×4 k-points changed 15 polarisations by 0.3% at most.", "Another quasi-random arrangement of the dopants changed 48 uniform barriers by 11% on average, and 37 meV per formula unit at most."], "doubts": ["Some of these results are doubtful; see the notes after them."], "starting_state": {"r²SCAN+rVV10": {"a_b_c_A": [5.284, 5.073, 5.093], "volume_per_cation_site_A3": 34.13, "by_element": {"Sc": {"coordination": 6.1, "bond_A": 2.138, "bader_charge_e": 2.07}, "Zr": {"coordination": 6.7, "bond_A": 2.149, "bader_charge_e": 2.69}, "O": {"coordination": 3.4, "bond_A": 2.146, "bader_charge_e": -1.34}, "Cl": {"coordination": 3.0, "bond_A": 2.444, "bader_charge_e": -0.69}}, "mean_anion_shifts_from_fluorite_A": {"tetragonal_along_a": 0.363, "polar_along_c": 0.296, "antipolar_along_c": 0.294}}, "gap_eV": {"r²SCAN+rVV10": 4.34, "HSE06": 5.46}}, "uniform_reversal": {"by the tetragonal structure": {"motion": "The threefold oxygens go back through their fluorite sites, and the same layers end polar.", "barrier_meV_per_formula_unit": {"r²SCAN+rVV10": 51.9, "r²SCAN": 49.6, "PBEsol": 49.4, "LDA": 47.3, "HSE06": 49.1}, "polarisation_uC_per_cm2": {"r²SCAN+rVV10": 52.8, "r²SCAN": 50.8, "PBEsol": 53.6, "LDA": 55.7}, "steepest_slope_as_a_field_there_and_back_MV_per_cm": {"r²SCAN+rVV10": [11.1, 10.4], "r²SCAN": [10.2, 9.4], "PBEsol": [11.3, 10.1], "LDA": [11.2, 10.2]}, "reversed_state's_energy_meV_per_formula_unit": {"r²SCAN+rVV10": 9.5, "r²SCAN": 9.2, "PBEsol": 8.6, "LDA": 9.2}, "r²SCAN+rVV10": {"band": "It began as a straight one by the undistorted tetragonal structure, since a band by way of the relaxed tetragonal minimum was higher.", "anions'_mean_travel_against_the_cations_A": 0.587, "effective_charge_of_an_anion_over_that_travel_e": -1.92, "images": {"charge_switched_uC_per_cm2": [0.0, 7.6, 15.0, 23.4, 35.0, 46.1, 53.5, 63.3, 72.9, 83.2, 91.1, 98.3, 105.7], "energy_meV_per_formula_unit": [0.0, 7.1, 23.1, 40.9, 49.0, 46.8, 48.5, 49.5, 51.9, 46.3, 31.5, 16.4, 9.5], "largest_force_left_eV_per_A": 0.05}}, "top": {"r²SCAN+rVV10": {"a_b_c_A": [5.257, 5.108, 5.107], "volume_per_cation_site_A3": 34.28, "by_element": {"Sc": {"coordination": 5.4, "bond_A": 2.103, "bader_charge_e": 2.07}, "Zr": {"coordination": 6.3, "bond_A": 2.141, "bader_charge_e": 2.69}, "O": {"coordination": 3.2, "bond_A": 2.139, "bader_charge_e": -1.35}, "Cl": {"coordination": 3.4, "bond_A": 2.49, "bader_charge_e": -0.7}}, "mean_anion_shifts_from_fluorite_A": {"tetragonal_along_a": 0.305, "polar_along_c": -0.104, "antipolar_along_c": -0.081}}, "gap_eV": {"r²SCAN+rVV10": 4.47, "HSE06": 5.58}}}, "with the layers changing roles": {"motion": "The spacer layers turn polar as the polar ones turn into spacers. Halfway is the Pbcn structure, or the tetragonal one where the antipolar shift vanishes.", "barrier_meV_per_formula_unit": {"r²SCAN+rVV10": 95.7, "r²SCAN": 66.3, "PBEsol": 94.2, "HSE06": 50.5}, "HSE06_along_the_band": {"about": "The r²SCAN+rVV10 top is image 6, where the start is 0. HSE06 was run on each inner image whose r²SCAN+rVV10 energy over the start is positive and exceeds 80% of HSE06's at that top, and its highest counts as its top. Its own path wasn't relaxed.", "energy_by_image_meV_per_formula_unit": {"2": 24.4, "3": 43.8, "4": 48.4, "5": 42.8, "6": 35.6, "7": 34.2, "8": 36.1, "9": 50.5, "10": 42.4, "11": 26.9}}, "another_way": "In r²SCAN+rVV10 this band keeps an antipolar shift halfway, as the Pbcn structure does. A second band to the same state, begun by the tetragonal structure, has a barrier of 54.6 meV per formula unit. So this route's other values aren't for the lowest way to that state.", "polarisation_uC_per_cm2": {"r²SCAN+rVV10": 50.4, "r²SCAN": 47.3, "PBEsol": 50.9, "LDA": 53.9}, "steepest_slope_as_a_field_there_and_back_MV_per_cm": {"r²SCAN+rVV10": [13.5, 10.9], "r²SCAN": [11.1, 8.2], "PBEsol": [13.1, 11.2]}, "reversed_state's_energy_meV_per_formula_unit": {"r²SCAN+rVV10": 30.9, "r²SCAN": 26.8, "PBEsol": 28.1, "LDA": 31.9}, "no_field": "In LDA the band takes another way, or is too irregular for one.", "antipolar_shift_near_halfway_A": {"r²SCAN+rVV10": 0.33, "r²SCAN": 0.35, "PBEsol": 0.32, "LDA": 0.03}, "r²SCAN+rVV10": {"anions'_mean_travel_against_the_cations_A": 0.554, "effective_charge_of_an_anion_over_that_travel_e": -1.94, "images": {"charge_switched_uC_per_cm2": [0.0, 10.3, 22.4, 33.9, 43.3, 50.1, 49.6, 53.4, 53.7, 64.3, 77.1, 89.9, 100.8], "energy_meV_per_formula_unit": [0.0, 11.3, 40.4, 72.0, 89.7, 94.5, 95.8, 95.3, 95.2, 90.0, 65.5, 39.5, 30.9], "largest_force_left_eV_per_A": 0.05}}, "top": {"r²SCAN+rVV10": {"a_b_c_A": [5.636, 5.031, 5.198], "volume_per_cation_site_A3": 36.85, "by_element": {"Sc": {"coordination": 5.3, "bond_A": 2.076, "bader_charge_e": 2.08}, "Zr": {"coordination": 5.7, "bond_A": 2.097, "bader_charge_e": 2.7}, "O": {"coordination": 2.9, "bond_A": 2.096, "bader_charge_e": -1.35}, "Cl": {"coordination": 3.2, "bond_A": 2.501, "bader_charge_e": -0.71}}, "mean_anion_shifts_from_fluorite_A": {"tetragonal_along_a": 0.529, "polar_along_c": 0.027, "antipolar_along_c": 0.338}}, "gap_eV": {"r²SCAN+rVV10": 4.94, "HSE06": 6.08}}}, "across the cation planes": {"motion": "The threefold oxygens go on through a plane of cations, by the Pbcm structure. That moves charge the opposite way to the other two routes.", "barrier_meV_per_formula_unit": {"r²SCAN+rVV10": 114.6, "r²SCAN": 126.4, "PBEsol": 119.8, "LDA": 116.6, "HSE06": 145.7}, "polarisation_uC_per_cm2": {"r²SCAN+rVV10": 64.1, "r²SCAN": 65.5, "PBEsol": 63.9, "LDA": 63.6}, "steepest_slope_as_a_field_there_and_back_MV_per_cm": {"r²SCAN+rVV10": [12.4, 12.4], "r²SCAN": [13.2, 13.2], "PBEsol": [13.1, 13.1], "LDA": [13.0, 13.0]}, "reversed_state's_energy_meV_per_formula_unit": {"r²SCAN+rVV10": 0.0, "r²SCAN": 0.0, "PBEsol": 0.0, "LDA": 0.0}, "r²SCAN+rVV10": {"anions'_mean_travel_against_the_cations_A": 0.681, "effective_charge_of_an_anion_over_that_travel_e": -2.0, "images": {"charge_switched_uC_per_cm2": [0.0, 8.4, 18.8, 32.0, 47.3, 64.1, 80.8, 96.1, 109.3, 119.7, 128.1], "energy_meV_per_formula_unit": [0.0, 7.2, 29.2, 63.6, 98.6, 114.4, 98.7, 63.7, 29.3, 7.2, 0.0], "largest_force_left_eV_per_A": 0.04}}, "top": {"r²SCAN+rVV10": {"a_b_c_A": [5.311, 5.02, 5.005], "volume_per_cation_site_A3": 33.36, "by_element": {"Sc": {"coordination": 5.4, "bond_A": 2.088, "bader_charge_e": 2.06}, "Zr": {"coordination": 6.1, "bond_A": 2.129, "bader_charge_e": 2.67}, "O": {"coordination": 3.1, "bond_A": 2.114, "bader_charge_e": -1.34}, "Cl": {"coordination": 3.3, "bond_A": 2.515, "bader_charge_e": -0.71}}, "mean_anion_shifts_from_fluorite_A": {"tetragonal_along_a": 0.372, "polar_along_c": 0.626, "antipolar_along_c": 0.626}}, "gap_eV": {"r²SCAN+rVV10": 4.38, "HSE06": 5.38}}}}, "easiest_uniform_route": {"r²SCAN+rVV10": "by the tetragonal structure", "HSE06": "by the tetragonal structure or with the layers changing roles (within 2 meV)", "note": "r²SCAN+rVV10 counts the second band with the layers changing roles. The other methods have only the first bands."}, "lowest_free_path_found": {"search": "PET-MAD relaxed 14 paths, towards 3 reversed states. The one that was kept, by its r²SCAN+rVV10 top, began as the route with the layers changing roles, taken as a moving front. It has 1 high summit in PET-MAD, of which r²SCAN+rVV10 refined 1. No path began from the second, lower band with the layers changing roles, which might have led to a lower one.", "barrier_meV_per_formula_unit": {"r²SCAN+rVV10": 42.5, "r²SCAN": 39.4, "PBEsol": 41.2, "LDA": 40.3, "HSE06": 38.5}, "r²SCAN+rVV10": {"barrier_eV_per_cell": 1.36, "barrier_over_the_lowest_uniform_one": 0.82, "rows_of_oxygen_at_the_top": {"under a fifth of the way": 8, "on their way": 7, "over four fifths of the way": 1}}, "top": {"r²SCAN+rVV10": {"a_b_c_A": [5.267, 5.104, 5.112], "volume_per_cation_site_A3": 34.36, "by_element": {"Sc": {"coordination": 5.4, "bond_A": 2.071, "bader_charge_e": 2.07}, "Zr": {"coordination": 6.3, "bond_A": 2.138, "bader_charge_e": 2.69}, "O": {"coordination": 3.2, "bond_A": 2.137, "bader_charge_e": -1.34}, "Cl": {"coordination": 3.6, "bond_A": 2.528, "bader_charge_e": -0.7}}, "mean_anion_shifts_from_fluorite_A": {"tetragonal_along_a": 0.315, "polar_along_c": 0.106, "antipolar_along_c": 0.098}}, "gap_eV": {"r²SCAN+rVV10": 4.43, "HSE06": 5.55}}}, "changes": {"from": "ZrO2, stress-free", "the barrier to uniform reversal by the tetragonal structure, in meV per formula unit": {"r²SCAN+rVV10": 9.7, "r²SCAN": 8.8, "PBEsol": 7.9, "LDA": 8.3, "HSE06": 8.0, "methods_agree_on_the_sign": "yes"}, "the barrier to uniform reversal with the layers changing roles, in meV per formula unit": {"r²SCAN+rVV10": -13.4, "r²SCAN": -12.9, "PBEsol": -13.8, "HSE06": -9.0, "methods_agree_on_the_sign": "yes among these, but there is no value in LDA", "note": "The other case's record lists a doubt on this."}, "the barrier to uniform reversal across the cation planes, in meV per formula unit": {"r²SCAN+rVV10": -14.5, "r²SCAN": -16.0, "PBEsol": -15.0, "LDA": -14.1, "HSE06": -18.1, "methods_agree_on_the_sign": "yes"}, "the barrier on the lowest free path found, in meV per formula unit": {"r²SCAN+rVV10": 0.3, "r²SCAN": -1.4, "PBEsol": -0.4, "LDA": 2.0, "HSE06": -2.4, "methods_agree_on_the_sign": "too close to tell", "note": "The two paths lead to different reversed states, by different routes, which the methods can rank differently. The two paths differ in kind, as only one has its rows in step at its top."}, "the polarisation that reverses by the tetragonal structure, in μC/cm²": {"r²SCAN+rVV10": -0.9, "r²SCAN": -0.9, "PBEsol": -0.9, "LDA": -0.7, "methods_agree_on_the_sign": "yes"}, "the polarisation that reverses across the cation planes, in μC/cm²": {"r²SCAN+rVV10": -2.4, "r²SCAN": -2.3, "PBEsol": -2.3, "LDA": -2.5, "methods_agree_on_the_sign": "yes"}}, "r²SCAN+rVV10_structure_at_the_top_by_the_tetragonal_structure": {"cell_A": [[10.513, 0.0, 0.0], [0.0, 10.216, 0.0], [0.0, 0.0, 10.214]], "fractional_positions": {"Sc": "0.0033 0.0227 0.0574", "Zr": "0.9895 0.9983 0.5321; 0.0064 0.2486 0.2815; 0.0063 0.2377 0.7850; 0.9891 0.5034 0.0308; 0.9964 0.4922 0.5197; 0.0046 0.7538 0.2736; 0.0284 0.7118 0.7645; 0.2528 0.9967 0.2738; 0.2570 0.9979 0.7823; 0.2466 0.2447 0.0260; 0.2365 0.2409 0.5315; 0.2500 0.5006 0.2740; 0.2660 0.4959 0.7816; 0.2508 0.7452 0.0287; 0.2444 0.7487 0.5235; 0.4982 0.0047 0.0244; 0.4878 0.0047 0.5237; 0.4992 0.2488 0.2742; 0.5028 0.2525 0.7695; 0.4984 0.5053 0.0257; 0.4913 0.5027 0.5200; 0.5026 0.7511 0.2730; 0.5107 0.7482 0.7742; 0.7528 0.0041 0.2758; 0.7419 0.0154 0.7665; 0.7430 0.2500 0.0254; 0.7436 0.2543 0.5209; 0.7504 0.5048 0.2760; 0.7574 0.5048 0.7736; 0.7451 0.7494 0.0287; 0.7460 0.7530 0.5203", "O": "0.1477 0.1276 0.1577; 0.0968 0.1191 0.4029; 0.1443 0.1059 0.6511; 0.1064 0.1078 0.9057; 0.0909 0.3696 0.1384; 0.1539 0.3686 0.3911; 0.0836 0.3508 0.6309; 0.1701 0.3467 0.8742; 0.1459 0.6224 0.1456; 0.0975 0.6195 0.3942; 0.1564 0.6049 0.6438; 0.1161 0.5941 0.8965; 0.1039 0.8742 0.1428; 0.1572 0.8668 0.3884; 0.0853 0.8489 0.6294; 0.1775 0.8390 0.8721; 0.3968 0.1281 0.1486; 0.3457 0.1304 0.3984; 0.3929 0.1295 0.6502; 0.3549 0.1298 0.9007; 0.3404 0.3844 0.1335; 0.4044 0.3871 0.3810; 0.3419 0.3785 0.6350; 0.4142 0.3873 0.8850; 0.3979 0.6286 0.1493; 0.3479 0.6304 0.3963; 0.4030 0.6292 0.6489; 0.3624 0.6309 0.9001; 0.3499 0.8817 0.1354; 0.4050 0.8843 0.3841; 0.3378 0.8850 0.6319; 0.4182 0.8892 0.8810; 0.6461 0.1184 0.1478; 0.5965 0.1224 0.3986; 0.6405 0.1323 0.6463; 0.6002 0.1245 0.8968; 0.5889 0.3634 0.1326; 0.6526 0.3683 0.3825; 0.5905 0.3744 0.6338; 0.6625 0.3683 0.8816; 0.6463 0.6200 0.1479; 0.5984 0.6223 0.3975; 0.6546 0.6300 0.6508; 0.6095 0.6227 0.9003; 0.5957 0.8638 0.1317; 0.6544 0.8670 0.3818; 0.5884 0.8759 0.6362; 0.6663 0.8688 0.8835; 0.8918 0.1454 0.1562; 0.8482 0.1270 0.4035; 0.8943 0.1321 0.6513; 0.8472 0.1384 0.8964; 0.8363 0.3963 0.1290; 0.9003 0.3807 0.3839; 0.8373 0.3892 0.6298; 0.9171 0.3869 0.8824; 0.8960 0.6386 0.1466; 0.8484 0.6291 0.3963; 0.9044 0.6267 0.6418; 0.8611 0.6313 0.8961; 0.8464 0.8890 0.1399; 0.9060 0.8814 0.3881; 0.8307 0.8952 0.6268", "Cl": "0.9262 0.8913 0.8796"}}, "notes_on_the_results": {"doubts": ["In LDA the band with the layers changing roles settled on another way than in r²SCAN+rVV10, so its top (54.2 meV per formula unit) isn't counted as this route's barrier.", "In r²SCAN+rVV10 the band with the layers changing roles turns sharply at its highest image, which thus wasn't climbing when the band ended. So that barrier is only that image's height, and may be no saddle's.", "The free path's top lies at 2.39 eV a cell in PET-MAD and 1.36 in r²SCAN+rVV10, where an atom has moved 0.46 Å from the path. So the search is a poor guide here, and it wasn't tested that this saddle still joins the two states."]}, "run_times": ["tighter r²SCAN+rVV10 relaxations of the phases in our DFT code, 5 runs (96 atoms): 51 to 81 s each on 8 vCPUs (AMD EPYC 9755).", "one route's r²SCAN+rVV10 relaxations and elastic bands in our DFT code, with starts and steps from PET-MAD, 5 runs (96 atoms): 660 to 962 s each on 8 vCPUs (AMD EPYC 9755).", "a search for paths with PET-MAD, and its r²SCAN+rVV10 saddles in our DFT code, 2 runs (96 atoms): 1,122 to 1,579 s each on 16 vCPUs (AMD EPYC).", "r²SCAN+rVV10 single points in our DFT code, with a search for lower electronic states and Bader charges (96 atoms): 990 s on 8 vCPUs (AMD EPYC).", "the phases, bands and saddle relaxed again in r²SCAN, in our DFT code, with steps from PET-MAD (96 atoms): 1,148 s on 8 vCPUs (AMD EPYC).", "tighter r²SCAN relaxations of the phases in our DFT code (96 atoms): 408 s on 8 vCPUs (AMD EPYC 9755).", "r²SCAN single points in our DFT code, with a search for lower electronic states (96 atoms): 842 s on 8 vCPUs (AMD EPYC 9755).", "the phases, bands and saddle relaxed again in PBEsol, in our DFT code, with steps from PET-MAD (96 atoms): 821 s on 8 vCPUs (AMD EPYC).", "tighter PBEsol relaxations of the phases in our DFT code (96 atoms): 169 s on 8 vCPUs (AMD EPYC).", "PBEsol single points in our DFT code, with a search for lower electronic states (96 atoms): 213 s on 8 vCPUs (AMD EPYC 9755).", "the phases, bands and saddle relaxed again in LDA, in our DFT code, with steps from PET-MAD (96 atoms): 1,536 s on 8 vCPUs (AMD EPYC).", "tighter LDA relaxations of the phases in our DFT code (96 atoms): 140 s on 8 vCPUs (AMD EPYC 9755).", "LDA single points in our DFT code, with a search for lower electronic states (96 atoms): 235 s on 8 vCPUs (AMD EPYC 9755).", "HSE06 single points in our DFT code, with a search for lower electronic states, 2 runs (96 atoms): 65 to 81 s each on one H100.", "r²SCAN+rVV10 single points in our DFT code, with a search for lower electronic states and Berry phases (96 atoms): 1,332 s on 8 vCPUs (AMD EPYC).", "r²SCAN single points in our DFT code, with a search for lower electronic states and Berry phases (96 atoms): 2,676 s on 8 vCPUs (AMD EPYC 9755).", "PBEsol single points in our DFT code, with a search for lower electronic states and Berry phases (96 atoms): 499 s on 8 vCPUs (AMD EPYC 9755).", "LDA single points in our DFT code, with a search for lower electronic states and Berry phases (96 atoms): 534 s on 8 vCPUs (AMD EPYC 9755).", "r²SCAN+rVV10 single points in our DFT code, with a search for lower electronic states (96 atoms): 147 s on 8 vCPUs (AMD EPYC 9755)."]}